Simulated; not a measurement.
{"formula": "C12H8Hg2I4N6", "space_group": "P-1", "property": "surface energy and band edges", "of": {"face": "(1 1 -1)", "terminations": ["I (out of HgNI), with Hg (out of HgNI) at 1.45 Å, I at 1.66 Å, H (out of CH3) at 2.80 Å, CH2 (out of CH3) at 3.25 Å and 2 C at 3.47 Å beneath it as cut", "H (out of CH3), with CH2 (out of CH3) at 0.45 Å, 2 C at 0.67 Å, CN at 1.18 Å, CH at 1.43 Å, NI (out of HgNI) at 1.88 Å, C at 2.04 Å, N at 2.39 Å, N at 2.74 Å, C at 3.09 Å, HgN (out of HgNI) at 3.30 Å and I at 3.55 Å beneath it as cut"]}, "method": {"name": "r²SCAN+rVV10 on a slab, with HSE06 for the band edges that are marked so", "program": "dft", "known_error": "In our tests on ten faces, ionisation energies were on average 0.4 eV off in HSE06 and 0.8 in r²SCAN, and up to 1.1 and 1.7 too low (MgO), and seven faces' affinities 0.3 and 0.4 eV off on average, and up to 0.9 and 1.2; the surface energy is untested."}, "notes": ["Layers, chains or molecules can stay where the learned potential left them, with forces under the limit, so the outer atoms' moves are unsure.", "The cut isn't flat, but goes round some atoms.", "The cut breaks 1.9 Hg–N (2.49 to 2.75 Å) bonds per nm², for the two new faces together.", "The slab's two sides differ, so its energy and stress are their means, and any pair of numbers is in the order of the terminations.", "The slab is bare and stoichiometric. A learned potential (PET-OMat) chose its cut and starting positions, from which r²SCAN+rVV10 relaxed it, with its middle held. A reconstruction may have been missed.", "The remaining notes are on the crystal's structure and ground state.", "Without spin–orbit coupling, a narrow gap in r²SCAN+rVV10 of a compound of Sb, Te, Hg or Tl can be too wide as well as too narrow.", "With spin–orbit coupling a gap in r²SCAN+rVV10 is usually too narrow, so it needn't be nearer the real one than the gap without."], "values": {"mean_surface_energy_J_per_m2": 0.2, "ionisation_energy_eV": [6.04, 5.93], "electron_affinity_eV": [4.85, 4.73], "ionisation_energy_hse06_eV": [6.41, 6.29], "electron_affinity_hse06_eV": [4.43, 4.32], "mean_tensile_surface_stress_averaged_over_directions_N_per_m": 0.1, "outer_atoms_move_out_from_slab_middle_A": [{"I": -0.06}, {"H": -0.16}]}, "structure": {"cell": {"a": 7.11, "b": 7.937, "c": 9.643, "alpha": 84.15, "beta": 77.32, "gamma": 67.41}, "sites": [["Hg", "2i", 0.2485, 0.0742, 0.1573], ["C", "2i", 0.0753, 0.6727, 0.2884], ["C", "2i", 0.1194, 0.5097, 0.2236], ["C", "2i", 0.1475, 0.6668, 0.412], ["C", "2i", 0.2608, 0.4987, 0.467], ["C", "2i", 0.2941, 0.3422, 0.3963], ["C", "2i", 0.4039, 0.1599, 0.4523], ["N", "2i", 0.2248, 0.348, 0.2766], ["N", "2i", 0.3614, 0.0205, 0.4183], ["N", "2i", 0.4595, 0.857, 0.466], ["H", "2i", -0.0133, 0.8006, 0.2411], ["H", "2i", 0.0677, 0.5091, 0.1259], ["H", "2i", 0.1167, 0.7907, 0.466], ["H", "2i", 0.3183, 0.4877, 0.564], ["I", "2i", 0.1678, 0.8016, 0.8265], ["I", "2i", 0.4248, 0.253, 0.8876]], "relaxed_in": "r²SCAN+rVV10", "starting_structure": "a measured one from the Crystallography Open Database", "slab": {"atoms": 160, "thickness_A": 23.5, "surface_cell": {"a": 8.38, "b": 13.1, "gamma": 71.9}}}, "ground_state": {"method": "r²SCAN+rVV10", "program": "dft", "energy_above_hull_meV_per_atom": 293, "magnetic_order": "none"}, "notes_on_the_results": {"notes": ["The values leave out spin–orbit coupling, which takes the crystal's gap from 1.20 to 1.07 eV, and can move both band edges.", "Another cut of this face gives 0.15 J/m².", "The remaining notes are on the crystal's structure and ground state.", "Its volume ends 5% smaller than in the measured structure from which it began. The calculation leaves out thermal and zero-point expansion."]}, "run_times": {"this_property": ["The learned potential PET-OMat, first guess at the structure, which DFT may not use (32 atoms): 24 s on 4 vCPUs (AMD EPYC).", "The learned potential PET-OMat, screening and relaxations of candidate slabs, 3 runs (at most 128 atoms): from 5.5 min (1 face) to 28 min (15 faces) on 16 vCPUs (AMD EPYC), summing to 40 min.", "r²SCAN+rVV10 single point, 21 runs: from 7 s (32 atoms, 30 k-points) to 3.9 min (160 atoms, 12 k-points, cell with vacuum) on 16 vCPUs (AMD EPYC), summing to 16 min.", "r²SCAN+rVV10 relaxation in a fixed cell, 10 runs (cell with vacuum): from 47 s (64 atoms, 4 k-points, 9 steps) to 11 min (160 atoms, 6 k-points, 23 steps) on 16 vCPUs (AMD EPYC), summing to 33 min.", "r²SCAN+rVV10 single point with band energies, 7 runs: from 9 s (32 atoms, 18 k-points, bands at 1 k-point) to 6.1 min (160 atoms, 12 k-points, bands at 17 k-points, cell with vacuum) on 16 vCPUs (AMD EPYC), summing to 14 min.", "HSE06 single point with band energies (32 atoms, 36 k-points, bands at 4 k-points): 47 s on 32 vCPUs (AMD EPYC).", "HSE06 single point, 5 runs (cell with vacuum): from 87 s (64 atoms, 4 k-points) to 3.8 min (96 atoms, 4 k-points) on 16 vCPUs (AMD EPYC), summing to 10 min.", "Together these used 30 vCPU-hours.", "These runs were for 5 cuts of its faces together."]}}